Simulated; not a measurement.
{"series": "Lone atoms going under Ru(0001)", "what_changes": "the guest", "about": "These values are gathered from the members' own records, and the series may have further members that aren't given here. A pair of members is compared in the methods that have both. The methods disagree on it if two put it in opposite orders, each by more than any stated margin, and it's otherwise too close to tell if one is within that margin. Signs are counted likewise. A percentage is null where the mean size is within the margin. Agreement between methods doesn't show that they're right.", "quantities": [{"quantity": "the shallow state's energy over that on the face, in eV", "methods_and_checks": ["Plane-wave PAW DFT in VASP 6.6.1, with its usual datasets at 450 eV. rev-vdW-DF2 made the structures, from the proposals of the learned potential PET-MAD. RPBE, BEEF-vdW and r²SCAN+rVV10 are single points on those, with all lengths scaled to each one's own lattice. The face is an ideal one, in a small cell with no other defect, and energies are electronic unless they say otherwise. The shallow zone is the first 2 to 3 Å under the face, and the deep one the next as many. The values are for one atom going under, while any others stay on the face. Our check against measurements, mostly quoted ones, had only lone atoms in pure metals, with no halogen and only two on a lattice site. It added the interstitials' zero-point energies. For the deepest H's energy against the enthalpy of solution in the bulk, in 14 cases (H), rev-vdW-DF2 was off by a mean 0.11 eV (24% of their mean size), and by 21% in the changes between them, which met our mark. The first figure is 42% in RPBE, 52% in BEEF-vdW and 23% in r²SCAN+rVV10. For the face's state against the deepest, beside the enthalpy of segregation, in 15 cases (C, S, Si and H), rev-vdW-DF2 was off by a mean 0.29 eV (23% of their mean size), and by 56% in the changes between them, which missed our mark. The first figure is 25% in RPBE, 25% in BEEF-vdW and 30% in r²SCAN+rVV10. Those on a lattice site were off by 0.70 eV (50%) and 0.75 eV (79%), against measurements that we had marked beforehand as weak. For the barriers against measured ones, most of which are of diffusion in the bulk and were set beside the inner hop's, in 15 cases (C, H, N and O), rev-vdW-DF2 was off by a mean 0.24 eV (18% of their mean size), and by 34% in the changes between them, which missed our mark. The first figure is 17% in RPBE, 19% in BEEF-vdW and 19% in r²SCAN+rVV10."], "members": [{"member": "H", "rev-vdW-DF2": 1.07, "RPBE": 1.01, "BEEF-vdW": 1.01, "r²SCAN+rVV10": 1.1}, {"member": "B", "rev-vdW-DF2": 0.73, "RPBE": 0.61, "BEEF-vdW": 0.56, "r²SCAN+rVV10": 0.8}, {"member": "C", "rev-vdW-DF2": 1.18, "RPBE": 1.21, "BEEF-vdW": 1.13, "r²SCAN+rVV10": 1.33}, {"member": "N", "rev-vdW-DF2": 2.24, "RPBE": 2.31, "BEEF-vdW": 2.2, "r²SCAN+rVV10": 2.33}, {"member": "O", "rev-vdW-DF2": 3.6, "RPBE": 3.69, "BEEF-vdW": 3.53, "r²SCAN+rVV10": 3.62}], "agreement": {"margin": 0.05, "all methods": {"on_each_member's_sign": {"agree": 5, "disagree": 0}, "on_each_pair's_order": {"agree": 10, "disagree": 0}}, "RPBE against rev-vdW-DF2": {"on_each_member's_sign": {"agree": 5, "disagree": 0}, "on_each_pair's_order": {"agree": 10, "disagree": 0}, "mean_difference": 0.002, "mean_absolute_difference_as_percent_of_the_mean_size": 4.2, "mean_absolute_difference_in_changes_between_members_as_percent_of_their_mean_size": 8.0}, "BEEF-vdW against rev-vdW-DF2": {"on_each_member's_sign": {"agree": 5, "disagree": 0}, "on_each_pair's_order": {"agree": 10, "disagree": 0}, "mean_difference": -0.078, "mean_absolute_difference_as_percent_of_the_mean_size": 4.4, "mean_absolute_difference_in_changes_between_members_as_percent_of_their_mean_size": 4.1}, "r²SCAN+rVV10 against rev-vdW-DF2": {"on_each_member's_sign": {"agree": 5, "disagree": 0}, "on_each_pair's_order": {"agree": 10, "disagree": 0}, "mean_difference": 0.072, "mean_absolute_difference_as_percent_of_the_mean_size": 4.1, "mean_absolute_difference_in_changes_between_members_as_percent_of_their_mean_size": 4.6}}}, {"quantity": "the deep state's energy over that on the face, in eV", "methods_and_checks": ["Plane-wave PAW DFT in VASP 6.6.1, with its usual datasets at 450 eV. rev-vdW-DF2 made the structures, from the proposals of the learned potential PET-MAD. RPBE, BEEF-vdW and r²SCAN+rVV10 are single points on those, with all lengths scaled to each one's own lattice. The face is an ideal one, in a small cell with no other defect, and energies are electronic unless they say otherwise. The shallow zone is the first 2 to 3 Å under the face, and the deep one the next as many. The values are for one atom going under, while any others stay on the face. Our check against measurements, mostly quoted ones, had only lone atoms in pure metals, with no halogen and only two on a lattice site. It added the interstitials' zero-point energies. For the deepest H's energy against the enthalpy of solution in the bulk, in 14 cases (H), rev-vdW-DF2 was off by a mean 0.11 eV (24% of their mean size), and by 21% in the changes between them, which met our mark. The first figure is 42% in RPBE, 52% in BEEF-vdW and 23% in r²SCAN+rVV10. For the face's state against the deepest, beside the enthalpy of segregation, in 15 cases (C, S, Si and H), rev-vdW-DF2 was off by a mean 0.29 eV (23% of their mean size), and by 56% in the changes between them, which missed our mark. The first figure is 25% in RPBE, 25% in BEEF-vdW and 30% in r²SCAN+rVV10. Those on a lattice site were off by 0.70 eV (50%) and 0.75 eV (79%), against measurements that we had marked beforehand as weak. For the barriers against measured ones, most of which are of diffusion in the bulk and were set beside the inner hop's, in 15 cases (C, H, N and O), rev-vdW-DF2 was off by a mean 0.24 eV (18% of their mean size), and by 34% in the changes between them, which missed our mark. The first figure is 17% in RPBE, 19% in BEEF-vdW and 19% in r²SCAN+rVV10."], "members": [{"member": "H", "rev-vdW-DF2": 1.01, "RPBE": 0.95, "BEEF-vdW": 0.95, "r²SCAN+rVV10": 1.04}, {"member": "B", "rev-vdW-DF2": 1.25, "RPBE": 1.1, "BEEF-vdW": 1.02, "r²SCAN+rVV10": 1.38}, {"member": "C", "rev-vdW-DF2": 1.7, "RPBE": 1.71, "BEEF-vdW": 1.63, "r²SCAN+rVV10": 1.9}, {"member": "N", "rev-vdW-DF2": 3.04, "RPBE": 3.14, "BEEF-vdW": 3.03, "r²SCAN+rVV10": 3.23}, {"member": "O", "rev-vdW-DF2": 4.23, "RPBE": 4.28, "BEEF-vdW": 4.18, "r²SCAN+rVV10": 4.33}, {"member": "F", "rev-vdW-DF2": 6.41, "RPBE": 6.43, "BEEF-vdW": 6.32, "r²SCAN+rVV10": 6.45}, {"member": "S", "note": "The deep state isn't the lowest that was found. A structure with one of the film's atoms moved by over 1.5 Å lies 0.88 eV lower, in rev-vdW-DF2 on the structures' mesh, and such structures weren't sought for themselves.", "rev-vdW-DF2": 6.74, "RPBE": 6.47, "BEEF-vdW": 6.35, "r²SCAN+rVV10": 6.97}, {"member": "Cl", "note": "The deep state isn't the lowest that was found. A structure with one of the film's atoms moved by over 1.5 Å lies 1.27 eV lower, in rev-vdW-DF2 on the structures' mesh, and such structures weren't sought for themselves. The top before the deep state is mainly a motion of other atoms than the one that goes in, so its prefactors are rough.", "rev-vdW-DF2": 9.01, "RPBE": 8.84, "BEEF-vdW": 8.82, "r²SCAN+rVV10": 9.37}], "agreement": {"margin": 0.05, "all methods": {"on_each_member's_sign": {"agree": 8, "disagree": 0}, "on_each_pair's_order": {"agree": 27, "disagree": 0, "too_close_to_tell": 1}}, "RPBE against rev-vdW-DF2": {"on_each_member's_sign": {"agree": 8, "disagree": 0}, "on_each_pair's_order": {"agree": 27, "disagree": 0, "too_close_to_tell": 1}, "mean_difference": -0.0588, "mean_absolute_difference_as_percent_of_the_mean_size": 2.5, "mean_absolute_difference_in_changes_between_members_as_percent_of_their_mean_size": 4.3}, "BEEF-vdW against rev-vdW-DF2": {"on_each_member's_sign": {"agree": 8, "disagree": 0}, "on_each_pair's_order": {"agree": 27, "disagree": 0, "too_close_to_tell": 1}, "mean_difference": -0.136, "mean_absolute_difference_as_percent_of_the_mean_size": 3.3, "mean_absolute_difference_in_changes_between_members_as_percent_of_their_mean_size": 4.0}, "r²SCAN+rVV10 against rev-vdW-DF2": {"on_each_member's_sign": {"agree": 8, "disagree": 0}, "on_each_pair's_order": {"agree": 28, "disagree": 0}, "mean_difference": 0.16, "mean_absolute_difference_as_percent_of_the_mean_size": 3.8, "mean_absolute_difference_in_changes_between_members_as_percent_of_their_mean_size": 3.7}}}, {"quantity": "the barrier from the face to the shallow state, in eV", "methods_and_checks": ["Plane-wave PAW DFT in VASP 6.6.1, with its usual datasets at 450 eV. rev-vdW-DF2 made the structures, from the proposals of the learned potential PET-MAD. RPBE, BEEF-vdW and r²SCAN+rVV10 are single points on those, with all lengths scaled to each one's own lattice. The face is an ideal one, in a small cell with no other defect, and energies are electronic unless they say otherwise. The shallow zone is the first 2 to 3 Å under the face, and the deep one the next as many. The values are for one atom going under, while any others stay on the face. Our check against measurements, mostly quoted ones, had only lone atoms in pure metals, with no halogen and only two on a lattice site. It added the interstitials' zero-point energies. For the deepest H's energy against the enthalpy of solution in the bulk, in 14 cases (H), rev-vdW-DF2 was off by a mean 0.11 eV (24% of their mean size), and by 21% in the changes between them, which met our mark. The first figure is 42% in RPBE, 52% in BEEF-vdW and 23% in r²SCAN+rVV10. For the face's state against the deepest, beside the enthalpy of segregation, in 15 cases (C, S, Si and H), rev-vdW-DF2 was off by a mean 0.29 eV (23% of their mean size), and by 56% in the changes between them, which missed our mark. The first figure is 25% in RPBE, 25% in BEEF-vdW and 30% in r²SCAN+rVV10. Those on a lattice site were off by 0.70 eV (50%) and 0.75 eV (79%), against measurements that we had marked beforehand as weak. For the barriers against measured ones, most of which are of diffusion in the bulk and were set beside the inner hop's, in 15 cases (C, H, N and O), rev-vdW-DF2 was off by a mean 0.24 eV (18% of their mean size), and by 34% in the changes between them, which missed our mark. The first figure is 17% in RPBE, 19% in BEEF-vdW and 19% in r²SCAN+rVV10."], "members": [{"member": "H", "rev-vdW-DF2": 1.08, "RPBE": 1.02, "BEEF-vdW": 1.03, "r²SCAN+rVV10": 1.11}, {"member": "B", "rev-vdW-DF2": 1.83, "RPBE": 1.67, "BEEF-vdW": 1.67, "r²SCAN+rVV10": 1.92}, {"member": "C", "rev-vdW-DF2": 1.62, "RPBE": 1.55, "BEEF-vdW": 1.53, "r²SCAN+rVV10": 1.69}, {"member": "N", "rev-vdW-DF2": 2.77, "RPBE": 2.84, "BEEF-vdW": 2.7, "r²SCAN+rVV10": 2.9}, {"member": "O", "rev-vdW-DF2": 4.06, "RPBE": 4.1, "BEEF-vdW": 3.91, "r²SCAN+rVV10": 4.14}], "agreement": {"margin": 0.05, "all methods": {"on_each_member's_sign": {"agree": 5, "disagree": 0}, "on_each_pair's_order": {"agree": 10, "disagree": 0}}, "RPBE against rev-vdW-DF2": {"on_each_member's_sign": {"agree": 5, "disagree": 0}, "on_each_pair's_order": {"agree": 10, "disagree": 0}, "mean_difference": -0.036, "mean_absolute_difference_as_percent_of_the_mean_size": 3.5, "mean_absolute_difference_in_changes_between_members_as_percent_of_their_mean_size": 8.0}, "BEEF-vdW against rev-vdW-DF2": {"on_each_member's_sign": {"agree": 5, "disagree": 0}, "on_each_pair's_order": {"agree": 10, "disagree": 0}, "mean_difference": -0.104, "mean_absolute_difference_as_percent_of_the_mean_size": 4.6, "mean_absolute_difference_in_changes_between_members_as_percent_of_their_mean_size": 4.2}, "r²SCAN+rVV10 against rev-vdW-DF2": {"on_each_member's_sign": {"agree": 5, "disagree": 0}, "on_each_pair's_order": {"agree": 10, "disagree": 0}, "mean_difference": 0.08, "mean_absolute_difference_as_percent_of_the_mean_size": 3.5, "mean_absolute_difference_in_changes_between_members_as_percent_of_their_mean_size": 3.1}}}, {"quantity": "the barrier from the shallow state to the deep state, in eV", "methods_and_checks": ["Plane-wave PAW DFT in VASP 6.6.1, with its usual datasets at 450 eV. rev-vdW-DF2 made the structures, from the proposals of the learned potential PET-MAD. RPBE, BEEF-vdW and r²SCAN+rVV10 are single points on those, with all lengths scaled to each one's own lattice. The face is an ideal one, in a small cell with no other defect, and energies are electronic unless they say otherwise. The shallow zone is the first 2 to 3 Å under the face, and the deep one the next as many. The values are for one atom going under, while any others stay on the face. Our check against measurements, mostly quoted ones, had only lone atoms in pure metals, with no halogen and only two on a lattice site. It added the interstitials' zero-point energies. For the deepest H's energy against the enthalpy of solution in the bulk, in 14 cases (H), rev-vdW-DF2 was off by a mean 0.11 eV (24% of their mean size), and by 21% in the changes between them, which met our mark. The first figure is 42% in RPBE, 52% in BEEF-vdW and 23% in r²SCAN+rVV10. For the face's state against the deepest, beside the enthalpy of segregation, in 15 cases (C, S, Si and H), rev-vdW-DF2 was off by a mean 0.29 eV (23% of their mean size), and by 56% in the changes between them, which missed our mark. The first figure is 25% in RPBE, 25% in BEEF-vdW and 30% in r²SCAN+rVV10. Those on a lattice site were off by 0.70 eV (50%) and 0.75 eV (79%), against measurements that we had marked beforehand as weak. For the barriers against measured ones, most of which are of diffusion in the bulk and were set beside the inner hop's, in 15 cases (C, H, N and O), rev-vdW-DF2 was off by a mean 0.24 eV (18% of their mean size), and by 34% in the changes between them, which missed our mark. The first figure is 17% in RPBE, 19% in BEEF-vdW and 19% in r²SCAN+rVV10."], "members": [{"member": "H", "rev-vdW-DF2": 0.6, "RPBE": 0.59, "BEEF-vdW": 0.58, "r²SCAN+rVV10": 0.63}, {"member": "B", "rev-vdW-DF2": 2.59, "RPBE": 2.47, "BEEF-vdW": 2.43, "r²SCAN+rVV10": 2.71}, {"member": "C", "rev-vdW-DF2": 2.5, "RPBE": 2.37, "BEEF-vdW": 2.34, "r²SCAN+rVV10": 2.57}, {"member": "N", "rev-vdW-DF2": 2.48, "RPBE": 2.34, "BEEF-vdW": 2.36, "r²SCAN+rVV10": 2.6}, {"member": "O", "rev-vdW-DF2": 2.61, "RPBE": 2.46, "BEEF-vdW": 2.5, "r²SCAN+rVV10": 2.76}], "agreement": {"margin": 0.05, "all methods": {"on_each_member's_sign": {"agree": 5, "disagree": 0}, "on_each_pair's_order": {"agree": 8, "disagree": 0, "too_close_to_tell": 2}}, "RPBE against rev-vdW-DF2": {"on_each_member's_sign": {"agree": 5, "disagree": 0}, "on_each_pair's_order": {"agree": 8, "disagree": 0, "too_close_to_tell": 2}, "mean_difference": -0.11, "mean_absolute_difference_as_percent_of_the_mean_size": 5.1, "mean_absolute_difference_in_changes_between_members_as_percent_of_their_mean_size": 7.3}, "BEEF-vdW against rev-vdW-DF2": {"on_each_member's_sign": {"agree": 5, "disagree": 0}, "on_each_pair's_order": {"agree": 8, "disagree": 0, "too_close_to_tell": 2}, "mean_difference": -0.114, "mean_absolute_difference_as_percent_of_the_mean_size": 5.3, "mean_absolute_difference_in_changes_between_members_as_percent_of_their_mean_size": 8.0}, "r²SCAN+rVV10 against rev-vdW-DF2": {"on_each_member's_sign": {"agree": 5, "disagree": 0}, "on_each_pair's_order": {"agree": 8, "disagree": 0, "too_close_to_tell": 2}, "mean_difference": 0.098, "mean_absolute_difference_as_percent_of_the_mean_size": 4.5, "mean_absolute_difference_in_changes_between_members_as_percent_of_their_mean_size": 7.0}}}, {"quantity": "the barrier from the face to the deep state, in eV", "methods_and_checks": ["Plane-wave PAW DFT in VASP 6.6.1, with its usual datasets at 450 eV. rev-vdW-DF2 made the structures, from the proposals of the learned potential PET-MAD. RPBE, BEEF-vdW and r²SCAN+rVV10 are single points on those, with all lengths scaled to each one's own lattice. The face is an ideal one, in a small cell with no other defect, and energies are electronic unless they say otherwise. The shallow zone is the first 2 to 3 Å under the face, and the deep one the next as many. The values are for one atom going under, while any others stay on the face. Our check against measurements, mostly quoted ones, had only lone atoms in pure metals, with no halogen and only two on a lattice site. It added the interstitials' zero-point energies. For the deepest H's energy against the enthalpy of solution in the bulk, in 14 cases (H), rev-vdW-DF2 was off by a mean 0.11 eV (24% of their mean size), and by 21% in the changes between them, which met our mark. The first figure is 42% in RPBE, 52% in BEEF-vdW and 23% in r²SCAN+rVV10. For the face's state against the deepest, beside the enthalpy of segregation, in 15 cases (C, S, Si and H), rev-vdW-DF2 was off by a mean 0.29 eV (23% of their mean size), and by 56% in the changes between them, which missed our mark. The first figure is 25% in RPBE, 25% in BEEF-vdW and 30% in r²SCAN+rVV10. Those on a lattice site were off by 0.70 eV (50%) and 0.75 eV (79%), against measurements that we had marked beforehand as weak. For the barriers against measured ones, most of which are of diffusion in the bulk and were set beside the inner hop's, in 15 cases (C, H, N and O), rev-vdW-DF2 was off by a mean 0.24 eV (18% of their mean size), and by 34% in the changes between them, which missed our mark. The first figure is 17% in RPBE, 19% in BEEF-vdW and 19% in r²SCAN+rVV10."], "members": [{"member": "F", "rev-vdW-DF2": 7.74, "RPBE": 7.73, "BEEF-vdW": 7.57, "r²SCAN+rVV10": 7.89}, {"member": "S", "note": "The deep state isn't the lowest that was found. A structure with one of the film's atoms moved by over 1.5 Å lies 0.88 eV lower, in rev-vdW-DF2 on the structures' mesh, and such structures weren't sought for themselves.", "rev-vdW-DF2": 6.83, "RPBE": 6.57, "BEEF-vdW": 6.45, "r²SCAN+rVV10": 7.08}, {"member": "Cl", "note": "The deep state isn't the lowest that was found. A structure with one of the film's atoms moved by over 1.5 Å lies 1.27 eV lower, in rev-vdW-DF2 on the structures' mesh, and such structures weren't sought for themselves. The top before the deep state is mainly a motion of other atoms than the one that goes in, so its prefactors are rough.", "rev-vdW-DF2": 9.11, "RPBE": 8.95, "BEEF-vdW": 8.9, "r²SCAN+rVV10": 9.5}], "agreement": {"margin": 0.05, "all methods": {"on_each_member's_sign": {"agree": 3, "disagree": 0}, "on_each_pair's_order": {"agree": 3, "disagree": 0}}, "RPBE against rev-vdW-DF2": {"on_each_member's_sign": {"agree": 3, "disagree": 0}, "on_each_pair's_order": {"agree": 3, "disagree": 0}, "mean_difference": -0.143, "mean_absolute_difference_as_percent_of_the_mean_size": 1.8, "mean_absolute_difference_in_changes_between_members_as_percent_of_their_mean_size": 11.0}, "BEEF-vdW against rev-vdW-DF2": {"on_each_member's_sign": {"agree": 3, "disagree": 0}, "on_each_pair's_order": {"agree": 3, "disagree": 0}, "mean_difference": -0.253, "mean_absolute_difference_as_percent_of_the_mean_size": 3.2, "mean_absolute_difference_in_changes_between_members_as_percent_of_their_mean_size": 9.2}, "r²SCAN+rVV10 against rev-vdW-DF2": {"on_each_member's_sign": {"agree": 3, "disagree": 0}, "on_each_pair's_order": {"agree": 3, "disagree": 0}, "mean_difference": 0.263, "mean_absolute_difference_as_percent_of_the_mean_size": 3.3, "mean_absolute_difference_in_changes_between_members_as_percent_of_their_mean_size": 10.5}}}]}